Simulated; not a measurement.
{"formula": "Cs2KPaF8", "space_group": "I-4m2", "property": "refractive index and optical absorption", "method": {"name": "r²SCAN by independent particles, moved to HSE06's gap, without excitons, local fields, phonons or spin–orbit coupling", "program": "dft", "known_error": "In our tests on 54 crystals with direct gaps over 1.2 eV, it missed the refractive index measured below the gap by 3% on average, while Abbe numbers were about a quarter too high, and absorption near the edge was often only half the measured."}, "notes": ["If p, d or f levels of Pa form a band edge, spin–orbit coupling mixes them, which can brighten a weak or forbidden transition, though not one that parity forbids. r²SCAN misplaces the f levels of Pa, so the transitions from or to them are unreliable.", "The onsets share the error of HSE06's gap. In our three tests on gaps that end in an empty f level, HSE06 without spin–orbit coupling lay 0 to 1.1 eV above the measured optical gap.", "Coordinates of k are in the reciprocal axes of the conventional cell.", "The remaining notes are on the crystal's structure and ground state.", "Few compounds of Pa have been made, so a missing competing phase is likelier than usual.", "Where empty 5f levels set the gap, that in r²SCAN can be far narrower than a hybrid functional's, and we haven't tested it against measurement.", "With spin–orbit coupling a gap in r²SCAN is usually too narrow, so it needn't be nearer the real one than the gap without."], "caution": "Some of these results are doubtful; see the notes after them.", "values": {"refractive_index_at_long_wavelengths": 1.5, "electronic_permittivity": 2.24, "refractive_index_at_589_nm": 1.51, "birefringence_at_long_wavelengths": 0.001, "birefringence_at_589_nm": 0.001, "abbe_number": 64, "onset_of_direct_absorption_at_1_per_μm_eV": 6.74, "onset_above_band_gap_eV": 0.01, "onset_of_direct_absorption_at_10_per_μm_eV": 6.93, "direct_absorption_at_589_nm_per_μm": 0, "efficiency_of_an_ideal_solar_cell_0.5_μm_thick_by_direct_absorption_percent": 0.0}, "structure": {"cell": {"a": 6.439, "c": 12.001}, "sites": [["Cs", "2a", 0, 0, 0], ["Cs", "2c", 0, 0.5, 0.25], ["K", "2b", 0, 0, 0.5], ["Pa", "2d", 0, 0.5, 0.75], ["F", "16j", 0.194, 0.2965, 0.6432]], "relaxed_in": "r²SCAN", "starting_structure": "a calculated one from the Alexandria database"}, "ground_state": {"method": "r²SCAN", "program": "dft", "energy_above_hull_meV_per_atom": 20, "magnetic_order": "none"}, "notes_on_the_results": {"notes": ["Every transition is moved up by 1.66 eV, which makes the least direct gap 6.74 eV, as in HSE06. That is also its band gap, to within 0.02 eV.", "The transition across r²SCAN's least direct gap, at the zone-boundary point k = (0.5, 0.5, 0), is forbidden or nearly so: its Kane energy 2|p|²/m is under 0.01 eV. The first transition at that point whose mean Kane energy is 1 eV or more lies 2.05 eV higher.", "Up to 14 eV, the mean ε₂, smoothed by 0.1 eV, has 5 peaks, of which the lowest in energy and the most prominent are 2.1 at 7.3 eV, 1.9 at 8.8 eV, 1.9 at 10.3 eV and 2.0 at 12.4 eV.", "Spin–orbit coupling, which is left out, narrows the least direct gap by 0.21 eV, and may move the onsets by as much."]}, "run_times": {"this_property": ["HSE06 single point with band energies (12 atoms, 3×3×3 k-mesh, bands at 7 k-points): 78 s on 16 vCPUs (Intel Xeon).", "r²SCAN single point with independent-particle optics (12 atoms, 75 k-points, 108 bands, k·p interpolation between the k-points): 56 s on 4 vCPUs (Intel Xeon).", "r²SCAN single point with independent-particle optics (12 atoms, 75 k-points, 1 k-point for the optics, 41 empty bands): 25 s on 4 vCPUs (Intel Xeon).", "Together these used 26 vCPU-minutes."]}}